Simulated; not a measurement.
{"formula": "LaPd2Si", "space_group": "Cmcm", "property": "orbital make-up of the electronic states", "method": {"name": "r²SCAN, with Löwdin's projections of the states", "program": "our DFT code", "known_error": "In our tests on 61 crystals, our DFT code and VASP agreed within 0.05 eV on a centre and 1 point on a share nine times in ten, but another choice of orbitals often changes a share by 10 to 60% of itself, and typically moves a centre by 0.1 eV, or by 0.3 for an early metal's d and 0.7 for a metal's p."}, "notes": ["Our DFT code projects the states on free atoms' orbitals, made orthogonal by Löwdin's method, and our own script averages over energy, so counts and shares are approximate.", "A shell's centre is the mean energy of the middle 80% of its filled states, over all its element's atoms, and its marks are the means around their 10% and 90% points. Its count includes its share of the bonds, so a formally empty shell has one too.", "Energies are from the Fermi level, and states are counted down to −12 eV, or −17 for La 5d and Si 3p. A shell may have gaps between its marks, so its centre is a mean and needn't be a level. Weight in a distant band can pull a mark far out, and the centre too.", "Densities of states are of both spins, and are converged to about 5%, except beside narrow peaks and in dips. Those at the Fermi level are averaged over about 0.1 eV, so beside a steep edge they take in its tail.", "The rest of the states lies in shells that aren't named, such as most elements' outer s, or in no orbital, as between the atoms. Most metals' empty p shells aren't projected on, so their neighbours' counts and shares take in part of that weight.", "The d shell of La is wide enough to take in part of the neighbours' states, so its weight in the filled states and at the Fermi level can be too high.", "The f shell of La is empty in the free atom, so its count is mixed in from other states, and its weight in the filled states and at the Fermi level depends much on the projection."], "values": {"filled_shells": {"La 5d": {"electrons_per_atom": 2.0, "centre_eV": -2.62, "lower_mark_eV": -6.2, "upper_mark_eV": -0.4}, "La 4f": {"electrons_per_atom": 0.2, "centre_eV": -2.18, "lower_mark_eV": -4.5, "upper_mark_eV": -0.2}, "Pd 4d": {"electrons_per_atom": 9.2, "centre_eV": -3.69, "lower_mark_eV": -5.2, "upper_mark_eV": -2.2}, "Si 3p": {"electrons_per_atom": 2.8, "centre_eV": -3.48, "lower_mark_eV": -5.6, "upper_mark_eV": -0.6}}, "states_at_the_fermi_level_per_eV_per_atom": 0.54, "mean_states_per_eV_per_atom_in_ranges_from_the_fermi_level": {"−1.5 to 0 eV": 0.49, "−0.3 to 0 eV": 0.52, "0 to 0.3 eV": 0.6, "0 to 1.5 eV": 0.66}, "shares_at_the_fermi_level_percent": {"La 5d": 31, "Si 3p": 24, "Pd 4d": 23, "La 4f": 4, "the rest": 18}, "states_at_the_fermi_level_per_eV_per_atom_of_its_element": {"La 5d": 0.67, "La 4f": 0.096, "Pd 4d": 0.24, "Si 3p": 0.52}}, "structure": {"cell": {"a": 4.134, "b": 18.533, "c": 4.179}, "sites": [["La", "4c", 0, 0.1036, 0.25], ["Pd", "4c", 0, 0.4515, 0.25], ["Pd", "4c", 0, 0.7503, 0.25], ["Si", "4c", 0, 0.3197, 0.25]], "relaxed_in": "r²SCAN", "starting_structure": "a calculated one from the Open Quantum Materials Database"}, "ground_state": {"method": "r²SCAN", "program": "our DFT code", "energy_above_hull_meV_per_atom": 0, "magnetic_order": "none"}, "notes_on_the_results": {"notes": ["Within 1.5 eV of the Fermi level the density of states, per eV and atom and averaged over about 0.1 eV, is highest (0.74) at +0.60 eV. Within 1.5 eV of the Fermi level it is lowest (0.32) at −0.85 eV."]}, "run_times": {"this_property": ["Our DFT code, r²SCAN single point with density of states (8 atoms, 9×9×9 k-mesh, 16×16×16 k-mesh for the density of states): 42 s on 16 vCPUs (AMD EPYC)."]}}